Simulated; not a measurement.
{"formula": "Rb2CoNpO6", "space_group": "I4/mmm", "property": "magnetic ground state among collinear orders", "method": {"name": "r²SCAN+U (U = 2.3 eV on Co)", "program": "dft", "known_error": "On oxides and halides with a U in our tests, it told rightly whether a magnet has a net moment or is an antiferromagnet in 158 of 184, missed measured ordered moments by 0.3 μB on average, and gave an order to 10 of 11 that really have none."}, "notes": ["The moments are spins alone, and a site's is that within a sphere whose radius is about 0.4 of its atom's shortest bond.", "The values with spin–orbit coupling rest on a further run, with no atom moved and the spins started along c. All the others leave it out.", "In our tests on oxides, the gap in r²SCAN with a U missed measured ones by 0.5 eV on average, and was about as often too wide as too narrow."], "caution": "Some of these results are doubtful; see the notes after them.", "structure": {"cell": {"a": 5.569, "c": 10.035}, "sites": [["Rb", "4d", 0, 0.5, 0.25], ["Co", "2a", 0, 0, 0], ["Np", "2b", 0, 0, 0.5], ["O", "4e", 0, 0, 0.3152], ["O", "8h", 0.2331, 0.2331, 0]], "relaxed_in": "r²SCAN+U (U = 2.3 eV on Co)", "starting_structure": "a calculated one from the Alexandria database"}, "values": {"magnetic_order": "antiferromagnetic", "kind_of_order_is_decided_in_this_method": true, "net_moment_μB_per_formula_unit": 0.0, "site_moments_μB": {"Co": [1.76, -1.76]}, "with_spin_orbit": {"sizes_of_spin_moments_μB": {"Co": 1.76}}, "without_it_on_the_same_k_points": {"sizes_of_spin_moments_μB": {"Co": 1.76}}, "list_of_orders": [{"order": "the ground state's order (spins opposed in all of the Co–Co pairs at 5.57 Å and half at 6.38 Å)", "energy_meV_per_magnetic_atom": -8.4}, {"order": "spins opposed in half of the Co–Co pairs at 5.57 Å and half at 6.38 Å", "energy_meV_per_magnetic_atom": -6.4}, {"order": "parallel spins", "energy_meV_per_magnetic_atom": 0}, {"order": "spins opposed in none of the Co–Co pairs at 5.57 Å and all at 6.38 Å", "energy_meV_per_magnetic_atom": 0.1}]}, "ground_state": {"method": "r²SCAN+U", "program": "dft", "energy_above_hull_meV_per_atom": 108}, "notes_on_the_results": {"notes": ["By their coarse meshes of k-points, the list's energies can be several meV off.", "Spins are opposed in all of the Co–Co pairs at 5.57 Å and in half at 6.38 Å. The spins form alternating (110) layers, 3.9 Å apart.", "This is the lowest state found from eight collinear starts. The list's distances and energies, per Co, are from rougher runs with fewer k-points, on the structure relaxed from parallel spins. With the full k-points, and relaxed only where that promised a gain, this state lies 8.4 meV per Co below parallel spins. Relaxing this order promised next to no gain, so its structure is the one to which the parallel start relaxed. The list leaves out the state without moments, which lies at +1801.", "The electrons with a U may settle in several states, and this is the lowest that a search found in this cell."]}}